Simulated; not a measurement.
{"formula": "Ir4PtAl5", "space_group": "P4/mmm", "property": "surface energy and work function", "of": {"face": "(0 0 1)", "termination": "half a plane of Pt, with Al at 1.70 Å beneath it as cut"}, "method": {"name": "r²SCAN on a slab", "program": "dft", "known_error": "In our r²SCAN tests, work functions were 0.2 eV too low on average and up to 0.7 (37 faces of 16 crystals), and five elements' mean surface energies within 21% of measurement; compounds' are untested."}, "notes": ["The surface stress is rough: in our test on one face of a metal, it went from 0.8 to 1.9 N/m with the mesh and the thickness.", "The cut leaves half of one plane on each side, and a face that ends in a whole plane can have very different values.", "The cut breaks 46.4 Pt–Al (2.69 Å) and 11.6 Pt–Pt (2.94 Å) bonds per nm², for the two new faces together.", "The slab is bare and stoichiometric. A learned potential (PET-OMat) chose its cut and starting positions, from which r²SCAN relaxed it. A reconstruction may have been missed, and no other thickness was tried.", "The values leave out spin–orbit coupling."], "values": {"surface_energy_J_per_m2": 1.77, "work_function_eV": 5.16, "tensile_surface_stress_averaged_over_directions_N_per_m": 1.4, "outer_atoms_move_out_from_slab_middle_A": {"Pt": -0.23}}, "structure": {"cell": {"a": 2.937, "c": 15.818}, "sites": [["Ir", "2g", 0, 0, 0.2076], ["Ir", "2g", 0, 0, 0.4034], ["Pt", "1a", 0, 0, 0], ["Al", "1d", 0.5, 0.5, 0.5], ["Al", "2h", 0.5, 0.5, 0.1077], ["Al", "2h", 0.5, 0.5, 0.305]], "relaxed_in": "r²SCAN", "starting_structure": "a calculated one from the Alexandria database", "slab": {"atoms": 20, "thickness_A": 15.8, "surface_cell": {"a": 2.94, "b": 5.87, "gamma": 90.0}}}, "ground_state": {"method": "r²SCAN", "program": "dft", "energy_above_hull_meV_per_atom": 31, "magnetic_order": "none"}, "run_times": {"this_property": ["The learned potential PET-OMat, first guess at the structure, which DFT may not use (10 atoms): 11 s on 4 vCPUs (AMD EPYC).", "The learned potential PET-OMat, screening and relaxations of candidate slabs, 3 runs (at most 112 atoms): from 25 s (1 face) to 1.9 min (15 faces) on 16 vCPUs (Intel Xeon), summing to 2.8 min.", "r²SCAN relaxation in a fixed cell, 3 runs (cell with vacuum): from 14 s (20 atoms, 91 k-points, 4 steps) to 79 s (40 atoms, 39 k-points, 5 steps) on 16 vCPUs (AMD EPYC), summing to 2.4 min.", "r²SCAN single point, 6 runs: from 12 s (10 atoms, 1,748 k-points) to 83 s (40 atoms, 76 k-points, cell with vacuum) on 16 vCPUs (AMD EPYC), summing to 3.5 min.", "Together these used 2.3 vCPU-hours.", "These runs were for 3 cuts of its faces together."]}}